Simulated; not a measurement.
{"formula": "V2O5", "space_group": "Pmmn", "property": "point defect", "of": {"defect": "F on O's site", "site": ["O", "4e", 0.25, 0.1032, 0.4852]}, "method": {"name": "DD-RSH-CAM supercell at one k-point, with the atoms held where r²SCAN+rVV10 left them after a search in PBEsol, and corrected for its size", "program": "Our DFT code for the hybrid's energies, with VASP 6.6.1 for the search and the defect's orbitals, our DFT code for the band gap and the permittivities, and pydefect 0.10.1 for the correction", "known_error": "Seventeen donors' levels were 0.19 eV from measured ones on average, but the six deeper than 0.1 eV were 0.4 off and the worst 1.7. Those checks against measurement, and any on this hybrid's levels in the notes, took its energies from VASP, and weren't repeated with our DFT code's, which are used here."}, "notes": ["Charges from +1 to −1 were calculated, in a supercell of 112 atoms whose images lie 11.0 Å apart. There, at one mean-value k-point, away from Γ, VASP relaxed nine defect structures with PBEsol, and then, with r²SCAN+rVV10, the best at each charge that the defect held. A relaxation stops, often at its first step in the second functional, once it is predicted to gain under 4 meV more in the first or 8 meV in the second, and that gain is counted. One that runs out of steps may have up to 50 meV left. The size correction (after Kumagai and Oba) uses a static permittivity of 5 to 27 by axis. Of three sites it is on the one that is lowest at a charge of +1, by 0.19 and 0.25 eV in PBEsol. Its other charges were started only there, and on another site its levels may differ.", "Only the nearest neighbours are listed, so longer bonds may be left out.", "The remaining notes are on the crystal's structure and ground state.", "A real form can lie above another if it is made at high pressure or temperature. DFT can also misrank two forms, as r²SCAN puts rutile above anatase, and hcp Co above bcc.", "In our tests on thirteen oxides of pentavalent V, the gap in r²SCAN was from 13% narrower than the measured one to 30% wider, and more often wider."], "caution": "Some of these results are doubtful; see the notes after them.", "structure": {"origin_choice": 2, "cell": {"a": 3.535, "b": 11.564, "c": 4.222}, "sites": [["V", "4e", 0.25, 0.1018, 0.1118], ["O", "2a", 0.25, 0.25, 1.0064], ["O", "4e", 0.25, 0.1032, 0.4852], ["O", "4e", 0.25, 0.5687, 0.9962]], "relaxed_in": "r²SCAN+rVV10", "starting_structure": "a measured one from the Crystallography Open Database"}, "values": {"host_band_gap_eV": 4.48, "stable_charges": [1, 0], "further_charges_may_be_stable": true, "transition_levels": [{"charges": "+1/0", "above_valence_band_eV": 2.48, "below_conduction_band_eV": 2.0}]}, "ground_state": {"method": "r²SCAN+rVV10", "program": "our DFT code", "energy_above_hull_meV_per_atom": 13, "magnetic_order": "none"}, "notes_on_the_results": {"notes": ["VASP then ran DD-RSH-CAM on two of the defect's structures and on the perfect cell, with the atoms held. Those are the states that were stable in r²SCAN or might become so, and the hybrid hasn't tested any other charge. The valence-band top is the perfect cell's highest level, moved by r²SCAN's step from its k-point to the true top, and the gap of 4.5 eV is DD-RSH-CAM's by our DFT code. DD-RSH-CAM's share of exact exchange falls from 100% at short range to 19% at long range, which is the inverse of the crystal's electronic permittivity, and is half way between at 0.4 Å. Where a band edge is made of d levels whose shell isn't full, DD-RSH-CAM's gap can be far too wide: by 1 to 3 eV in the monoxides from MnO to NiO (Liu et al., 2020, J. Phys.: Condens. Matter 32, 015502). In our tests it is 0.7 eV too wide in TiO₂, whose shell is empty, and in LiCoO₂, whose cobalt has no moment, it is 6.5 eV where HSE06 gives 4.2. Our DFT code then ran each of VASP's DD-RSH-CAM supercells again, with its own PAW files, starting from VASP's spins, and sought no other spin. The hybrid's energies and forces, the potentials for its size corrections and the perfect cell's levels are all our DFT code's. VASP's runs give only the shapes and heights of the defect's orbitals, which decide whether a state counts, and the atoms' shares of the spin.", "As the Fermi level rises through the gap, the defect's charge goes from +1 to 0. (+1/0) lies 2.48 eV above the valence-band top and 2.00 eV below the conduction-band bottom. No negative state was found to be stable in the gap.", "Counting from the valence-band top, the study from r²SCAN+rVV10's energies, in HSE06's gap of 3.3 eV, has (+1/0) at 2.43 eV. That puts (+1/0) 0.83 eV below HSE06's conduction-band bottom.", "At a charge of +1, it has 1 V at 1.75 Å, where O had 1 V at 1.58 Å. At a charge of 0, with one unpaired electron and 86% of the atoms' spin on one V, it has 1 V at 1.76 Å, where O had 1 V at 1.58 Å.", "At a charge of 0, DD-RSH-CAM leaves a force of 2.8 eV/Å, net of any in the perfect cell, on an atom, so that state might gain up to some tenths of an eV by relaxing.", "At a charge of −1 the extra electrons spread widely from each of the search's usual starting structures that settled in PBEsol, whose conduction band lies too low. So three distorted starting structures were relaxed again at a k-point where that band lies 0.09 eV higher. None gave a settled structure with those electrons localised in the gap. A DX centre isn't ruled out.", "The remaining notes are on the crystal's structure and ground state.", "The crystal lies 13 meV per atom above another structure of this formula, one from our own calculations in space group P4/n."]}, "run_times": {"this_property": ["Our DFT code, r²SCAN DFPT permittivity and Born charges with their ground state (14 atoms, 100 k-points, further k-points of its own for the field's response): 11 s on 16 vCPUs (AMD EPYC).", "Our DFT code, RPA@r²SCAN dielectric matrix at one q-point with its ground state (14 atoms, 4 k-points, 720 empty bands, 150 eV screening cutoff): 13 s on 16 vCPUs (AMD EPYC).", "Our DFT code, DD-RSH-CAM single point (14 atoms, 64 k-points): 43 s on 16 vCPUs (AMD EPYC).", "Our DFT code, DD-RSH-CAM's screened stand-in single point with band energies (14 atoms, 64 k-points, bands at 3 k-points): 58 s on 16 vCPUs (AMD EPYC).", "Our DFT code, r²SCAN single point, 2 runs (14 atoms): 7 s (48 k-points) and 10 s (224 k-points) on 4 vCPUs.", "Our DFT code, r²SCAN single point with band energies (14 atoms, 48 k-points, bands at 97 k-points): 6 s on 16 vCPUs (AMD EPYC).", "Our DFT code, r²SCAN single point with band energies, 3 runs (14 atoms): from 6 s (48 k-points, bands at 8 k-points) to 9 s (48 k-points, bands at 31 k-points) on 4 vCPUs (Intel Xeon), summing to 23 s.", "Our DFT code, HSE06 single point with band energies (14 atoms, 64 k-points, bands at 3 k-points): 33 s on 16 vCPUs (AMD EPYC).", "Our DFT code, r²SCAN DFPT Γ-point phonons, permittivity and Born charges with their ground state (14 atoms, 100 k-points, further k-points of its own for the field's response): 23 s on 16 vCPUs (AMD EPYC).", "pydefect, finite-size charge corrections, 10 runs: 3 to 4 s each on 4 vCPUs, summing to 33 s.", "Our DFT code, DD-RSH-CAM single point of a supercell, 3 runs (112 atoms, 1 k-point): from 18 min to 41 min (spin-polarised) on 4 vCPUs (Intel Xeon), summing to 84 min.", "Its runs, timed or not, include those on the perfect crystal, and the semilocal search for the defect's structures."]}}